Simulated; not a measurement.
{"formula": "MnGe(SO4)3", "space_group": "R3c", "property": "relaxed structure and formation energy", "method": {"name": "r²SCAN+U (U = 1.7 eV on Mn)", "program": "dft", "known_error": "On oxides and halides with a U in our tests, it missed measured formation enthalpies by 0.03 eV per atom and volumes by 1% on average. Its competing phases and elements may have used one too. Put on one zero, their energies agreed within 0.13 meV per atom in nine of ten, but about one magnetic run in fifty ended in another state."}, "notes": ["The hull is built from a list of measured and predicted phases of these elements, in the same method. Most of those were relaxed by a learned potential and then loosely by DFT, which in a few left the potential's cell as it was.", "The energies of the metals with a U, and of O₂, F₂ and Cl₂, each have a shift that is fitted to measured formation enthalpies.", "A label such as O1 counts that element's sites, in the structure's order.", "Our list of phases has no other structure of this formula, so none was compared.", "In our tests on oxides of divalent Mn or Ni, the gap in r²SCAN with a U was mostly too narrow, by up to 1.8 eV.", "r²SCAN+U can choose the wrong magnetic order, or give one to a crystal that really has none."], "values": {"formation_energy_eV_per_atom": -1.624, "energy_above_hull_meV_per_atom": 0, "band_gap_eV": 2.6, "gap_is_direct": false, "least_direct_gap_eV": 2.62, "density_g_per_cm3": 3.16, "volume_Å3_per_atom": 12.85, "magnetic_order": "antiferromagnetic", "kind_of_order_is_decided_in_this_method": true, "net_moment_μB_per_formula_unit": 0.0, "dimensions_of_bonding": 3, "is_polar": true, "nearest_neighbours_Å": {"S–O": 1.44, "Ge–O": 1.88, "Mn–O": 2.14}, "neighbours": {"Mn": "6 O (3 at 2.14 and 3 at 2.16 Å)", "Ge": "6 O (3 at 1.88 and 3 at 1.89 Å) [GeO₆ octahedron, angles 87 to 94°]", "S": "4 O (2 at 1.44, 1 at 1.50 and 1 at 1.53 Å)", "O1 and O2": "1 S at 1.44 Å and 1 Mn at 2.14 to 2.16 Å (S–O–Mn 136 to 145°)", "O3 and O4": "1 S at 1.50 to 1.53 Å and 1 Ge at 1.88 to 1.89 Å (S–O–Ge 137 to 141°)"}, "lowest_mixture_of_other_formulas": [{"formula": "MnS2O7", "space_group": "C2", "share_of_atoms": 0.588, "formation_energy_eV_per_atom": -1.643, "structure_is_from": "our own calculations"}, {"formula": "Ge(SO4)2", "space_group": "P-3", "share_of_atoms": 0.324, "formation_energy_eV_per_atom": -1.493, "structure_is_from": "our own calculations"}, {"formula": "GeO2", "space_group": "P4_2/mnm", "share_of_atoms": 0.088, "formation_energy_eV_per_atom": -1.917, "structure_is_from": "the Materials Project"}], "energy_above_that_mixture_meV_per_atom": -5}, "structure": {"cell": {"a": 8.067, "c": 23.255}, "sites": [["Mn", "6a", 0, 0, 0.0098], ["Ge", "6a", 0, 0, 0.2081], ["S", "18b", 0.0663, 0.3634, 0.2811], ["O", "18b", 0.0547, 0.2596, 0.9682], ["O", "18b", 0.0674, 0.2236, 0.5722], ["O", "18b", 0.1068, 0.2137, 0.2575], ["O", "18b", 0.2281, 0.1023, 0.6646]], "relaxed_in": "r²SCAN+U (U = 1.7 eV on Mn)", "before_relaxation": {"source": "a guess, made by putting other elements into another crystal's structure, and relaxing or resizing it with learned potentials", "space_group": "R3c", "cell": {"a": 8.421, "c": 22.03}, "sites": [["Mn", "6a", 0, 0, 0], ["Ge", "6a", 0, 0, 0.2121], ["S", "18b", 0.0789, 0.3678, 0.2806], ["O", "18b", 0.0194, 0.2512, 0.9695], ["O", "18b", 0.0284, 0.2063, 0.5631], ["O", "18b", 0.097, 0.2033, 0.2653], ["O", "18b", 0.2165, 0.1038, 0.6646]]}}, "notes_on_the_results": {"notes": ["DFT reaches this structure both by itself and after a learned potential has taken the relaxation's first steps. No distortion of lower symmetry was looked for, except any that an order of spins or orbitals brings, so the crystal may be unstable against one.", "Through its 6 O, Mn shares corners with 6 S. Through its 6 O, Ge shares corners with 6 S. Through its 4 O, S shares corners with 2 Mn and 2 Ge.", "The formation energy is relative to Mn's fitted energy, diamond Ge, orthorhombic S₈ and O₂'s fitted energy.", "The relaxed crystal is itself among the listed phases, one built by analogy with a form of MgGeS₃O₁₂.", "Occupations of the d shells' natural orbitals, out of 1 for each spin, with U = 1.7 eV on Mn: Mn, majority 1.00 × 3, 0.99 × 2 and minority 0.07 × 2, 0.03, 0.02 × 2.", "The band gap is indirect, from the zone-boundary point k = (0, 0, 1.5) to Γ. The least direct gap lies at Γ. Here k is in the reciprocal axes of the conventional cell."]}, "run_times": {"relaxation_and_ground_state": ["The learned potential PET-OMat, first guess at the structure, which DFT may not use (34 atoms): 13 s on 4 vCPUs (AMD EPYC).", "r²SCAN+U single point, 4 runs (34 atoms, spin-polarised): from 24 s (25 k-points, light settings) to 38 s (25 k-points) on 4 vCPUs (AMD EPYC), summing to 2.1 min.", "r²SCAN+U single point, 7 runs (spin-polarised): from 12 s (34 atoms, 25 k-points, light settings) to 36 s (34 atoms, 108 k-points) on 16 vCPUs (AMD EPYC), summing to 3.2 min.", "r²SCAN+U relaxation, 2 runs (34 atoms, spin-polarised): 26 s (16 k-points, 7 steps) and 35 s (25 k-points, 8 steps) on 16 vCPUs (AMD EPYC).", "r²SCAN+U single point with band energies, 2 runs (34 atoms, 108 k-points, spin-polarised): 38 s (bands at 10 k-points) and 79 s (bands at 44 k-points) on 16 vCPUs (AMD EPYC).", "Together these used 1.8 vCPU-hours."]}}